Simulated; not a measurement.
{"formula": "Sr3GeSe4", "space_group": "Pmn2_1", "property": "electric field gradients and quadrupole couplings", "method": {"name": "r²SCAN+rVV10", "program": "dft", "known_error": "In our tests on 74 crystals, 83 quadrupole couplings of various elements lay typically 10% from the measured ones, and within 25% four times in five, though small ones can be far off."}, "notes": ["The gradients are for atoms at rest. Vzz is the tensor's principal value of largest size. A coupling is the size of eQVzz/h, for the isotope's tabulated quadrupole moment Q (Stone, IAEA, INDC(NDS)-0833, 2021). A site's number counts its element's sites in the structure's order.", "The remaining notes are on the crystal's structure and ground state.", "The gap in r²SCAN+rVV10 is typically 20 to 30% too narrow, by our tests."], "structure": {"cell": {"a": 12.284, "b": 6.188, "c": 6.188}, "sites": [["Sr", "2a", 0, 0.2453, 0], ["Sr", "4b", 0.2499, 0.2488, 0.499], ["Ge", "2a", 0, 0.7816, 0.4642], ["Se", "2a", 0, 0.1922, 0.4971], ["Se", "2a", 0, 0.7484, 0.0538], ["Se", "4b", 0.2456, 0.7493, 0.4976]], "relaxed_in": "r²SCAN+rVV10", "starting_structure": "a calculated one from the Alexandria database"}, "values": {"sites": {"Sr1": {"Vzz_1e21_V_per_m2": 0.64, "asymmetry": 0.12, "isotope": "87Sr", "quadrupole_coupling_size_MHz": 4.74, "highest_NQR_line_MHz": 0.79}, "Sr2": {"Vzz_1e21_V_per_m2": 1.47, "asymmetry": 0.32, "isotope": "87Sr", "quadrupole_coupling_size_MHz": 10.9, "highest_NQR_line_MHz": 1.8}, "Ge": {"Vzz_1e21_V_per_m2": 11.7, "asymmetry": 0.41, "Vzz_axis": "along a", "isotope": "73Ge", "quadrupole_coupling_size_MHz": 55.5, "highest_NQR_line_MHz": 9.13}, "Se1": {"Vzz_1e21_V_per_m2": 20.9, "asymmetry": 0.03}, "Se2": {"Vzz_1e21_V_per_m2": 20.9, "asymmetry": 0.03}, "Se3": {"Vzz_1e21_V_per_m2": 9.33, "asymmetry": 0.02}}}, "ground_state": {"method": "r²SCAN+rVV10", "program": "dft", "energy_above_hull_meV_per_atom": 49, "magnetic_order": "none"}, "notes_on_the_results": {"notes": ["By Löwdin's projections, Ge's p orbital along the axis of Vzz holds 0.54 electrons, and the two across it 0.67 each on average. These counts move charge from anions to cations, so they compare only between sites with like neighbours, and to about 0.03 electron. In our tests an imbalance of under 0.2 electron followed the gradient poorly."]}, "run_times": {"this_property": ["r²SCAN+rVV10 single point with electric field gradients (16 atoms, 90 k-points): 20 s on 16 vCPUs (AMD EPYC).", "r²SCAN+rVV10 single point (16 atoms, 90 k-points): 26 s on 16 vCPUs (AMD EPYC).", "Together these used 12 vCPU-minutes."]}}